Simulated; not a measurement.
{"formula": "Mg6NiO8", "space_group": "Fm-3m", "property": "vacancy", "of": {"defect": "O vacancy", "site": ["O", "24e", 0.2275, 0, 0], "charge": 0}, "method": {"name": "r²SCAN+U (U = 2.4 eV on Ni) supercell, relaxed in a fixed cell", "program": "dft", "known_error": ""}, "notes": ["It is in a supercell of 90 atoms that repeats every 10.2 Å.", "With a U, the energy of elemental O has a shift that is fitted to measured formation enthalpies.", "In the compound the chemical potential of O is at most its element's, and wherever it is lower, the vacancy costs less by as much.", "Only the neutral defect was calculated, though in a crystal with a gap a charged one may cost less.", "An element's sites are numbered in the order in which the structure lists them.", "The remaining notes are on the crystal's structure and ground state.", "In a compound of low-spin Fe, Co or Ni without moments, the gap in r²SCAN+U can be too wide as well as too narrow."], "structure": {"cell": {"a": 8.327}, "sites": [["Mg", "24d", 0, 0.25, 0.25], ["Ni", "4a", 0, 0, 0], ["O", "8c", 0.25, 0.25, 0.25], ["O", "24e", 0.2275, 0, 0]], "relaxed_in": "r²SCAN+U (U = 2.4 eV on Ni)", "starting_structure": "a calculated one from the Alexandria database"}, "values": {"formation_energy_with_its_atom_put_in_its_element_eV": 3.66, "may_be_in_an_excited_spin_state": true, "element_as": "O₂'s fitted energy", "change_of_net_moment_muB": null}, "ground_state": {"method": "r²SCAN+U", "program": "dft", "energy_above_hull_meV_per_atom": 0, "magnetic_order": "none"}, "notes_on_the_results": {"notes": ["Of the sites that DFT relaxed, the cheapest is O2.", "Relaxing moves the nearest atoms: 1 Ni by 0.05 Å outwards; 4 Mg by 0.20 Å outwards.", "The crystal's gap in r²SCAN+U is 2.06 eV, and the vacancy leaves 1.0 electrons in it, about 0.4 eV above the valence band, and 1.0 electrons in it, about 1.5 eV above the valence band. Further filled levels lie up to about 0.2 eV above the valence band.", "Taken as a simple anion's, the vacancy frees two electrons. A U can hold them on single atoms, so relaxations were started with them on chosen atoms, and with none chosen. In the lowest, they go mainly to 1 Ni at 1.9 Å and 1 Ni at 4.7 Å from the empty site. The moment within those atoms' spheres is 0.8 to 0.9 μB, against 0.0 in the crystal. Of the three starts, two ended in that state. The start with none chosen, which was run without spin, ended with them partly on 1 Ni at 1.9 Å, 0.20 eV higher. Other placements may be lower, and opposed spins on those atoms weren't calculated.", "A learned potential (PET-OMat) gave DFT its first guess, and found no other low minimum by pushing the atoms around this vacancy. A further site was relaxed only with that potential, which puts O1 higher, though it can misrank them.", "Parallel spins gave 2.0 μB. Opposed ones may lie lower, as they did by 0.4 eV in one of our tests, so the moment isn't settled, and the energy may be too high."]}, "run_times": {"this_property": ["The learned potential PET-OMat, relaxations of a supercell with a vacancy (89 atoms, 2 defect positions): 32 s on 16 vCPUs (Intel Xeon).", "r²SCAN+U relaxation in a fixed cell, 4 runs (8 k-points): from 21 s (90 atoms, 5 steps) to 2.9 min (89 atoms, spin-polarised, 12 steps) on 16 vCPUs (AMD EPYC), summing to 5.6 min.", "r²SCAN+U single point, 2 runs (15 atoms): 11 s (48 k-points) and 20 s (162 k-points) on 4 vCPUs (Intel Xeon).", "r²SCAN+U single point (89 atoms, 3×3×3 k-mesh, spin-polarised): 83 s on 16 vCPUs (AMD EPYC).", "Together these used 2.0 vCPU-hours.", "Its runs, timed or not, include those on the perfect crystal, but not any shared ones behind its element's energy."]}}